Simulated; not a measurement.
{"formula": "Rh2S3", "space_group": "R-3c", "property": "band gap", "method": {"name": "HSE06, without phonons or spin–orbit coupling, but for the values that name the coupling", "program": "dft"}, "notes": ["Coordinates of k are in the reciprocal axes of the conventional cell."], "structure": {"cell": {"a": 5.98, "c": 15.823}, "sites": [["Rh", "12c", 0, 0, 0.1502], ["S", "18e", 0.3003, 0, 0.25]], "relaxed_in": "r²SCAN", "starting_structure": "a calculated one from the Materials Project"}, "values": {"band_gap_eV": 1.25, "gap_type": "indirect", "valence_top_at": "Γ", "conduction_bottom_at": "zone-boundary point k = (0, 0.5, 1)", "least_direct_gap_eV": 1.43, "least_direct_gap_at": "Γ", "band_gap_with_spin_orbit_eV": 1.24}, "measured": ["Measured on Rh2S3 (orthorhombic, Pbcn): band gap 0.8 eV (thermal gap).", "Measured on Rh2S3 (Pbcn): band gap 0.8 eV (300 K, thermal activation)."], "ground_state": {"method": "r²SCAN", "program": "dft", "energy_above_hull_meV_per_atom": 0, "band_gap_eV": 0.67, "magnetic_order": "none"}, "notes_on_the_results": {"notes": ["The gap with spin–orbit coupling is HSE06's, less the 0.01 eV that the coupling takes from the gap in r²SCAN on this structure."], "on_the_method": {"known_error": "In our tests on 13 compounds of Ru, Rh or Os without moments, to which it gave under 2.3 eV, HSE06's gap was always wider than the measured one, by 0.35 eV on average."}}, "run_times": {"this_property": ["HSE06 single point with band energies (10 atoms, 108 k-points, bands at 2 k-points): 28 s on 16 vCPUs (AMD EPYC).", "r²SCAN+SOC single point with band energies (10 atoms, 108 k-points, with a search for the band edges over many further k-points): 9 s on 16 vCPUs (AMD EPYC).", "Together these used 9.9 vCPU-minutes.", "Of these, the runs added for a study of the band edges with spin–orbit coupling (methods run: r²SCAN+SOC) used 2.4 vCPU-minutes.", "A calculation may also rest on runs that weren't added for it."]}}